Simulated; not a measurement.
{"formula": "AcCuIrO5", "space_group": "P-1", "property": "Bader charges", "method": {"name": "r²SCAN+U (U = 3 eV on Cu), with Bader's analysis of the density", "program": "our DFT code", "known_error": "In our tests on over 100 crystals, our DFT code's and VASP's mean charges of an element differed by 0.01 e in the median, and by about 0.3 e at most, in perchlorates, where our DFT code's match a calculation with all the electrons."}, "notes": ["Sites are numbered by element in the order of the structure's list, and are given only where an element's atoms differ by 0.05 e or more.", "A Bader charge is not an oxidation state: in a salt it's usually smaller, and in an alloy it also counts how the atoms share the space.", "Our own script averages the atoms' charges, and gives any maximum of the density on a bond between two like atoms of a non-metal or metalloid to those atoms.", "The values leave out spin–orbit coupling.", "The remaining notes are on the crystal's structure and ground state.", "The magnetic orders were compared without spin–orbit coupling, which is strong on Ir, and can change which is lowest.", "r²SCAN+U can choose the wrong magnetic order, or give one to a crystal that really has none.", "Where Cu is beyond divalent, the gap and the moments can be false: r²SCAN with a U gave both to LaCuO₃, whose films are paramagnetic metals (Wang et al., arXiv:2504.07369, 2025).", "With a U, an order of the d orbitals can distort a crystal far more than it really does."], "caution": "The crystal's structure or ground state is in some doubt; see the notes after the results.", "values": {"mean_charges_e": {"Cu": 1.12, "Ac": 2.36, "Ir": 2.04, "O": -1.1}, "charges_of_unlike_sites_e": {"O1": -1.08, "O2": -1.05, "O3": -1.14, "O4": -1.13, "O5": -1.12}, "mean_basin_volumes_Å3": {"Cu": 10.0, "Ac": 20.7, "Ir": 11.3, "O": 11.8}}, "structure": {"cell": {"a": 5.368, "b": 5.892, "c": 7.058, "alpha": 98.06, "beta": 93.35, "gamma": 112.78}, "sites": [["Cu", "2i", 0.4177, 0.8095, 0.3081], ["Ac", "2i", 0.3145, 0.6276, 0.7807], ["Ir", "1a", 0, 0, 0], ["Ir", "1b", 0, 0, 0.5], ["O", "2i", 0.0915, 0.7208, 0.4268], ["O", "2i", 0.183, 0.0268, 0.7609], ["O", "2i", 0.2197, 0.3534, 0.0809], ["O", "2i", 0.2936, 0.9081, 0.0952], ["O", "2i", 0.3782, 0.2383, 0.4849]], "relaxed_in": "r²SCAN+U (U = 3 eV on Cu)", "starting_structure": "a calculated one from the Alexandria database"}, "ground_state": {"method": "r²SCAN+U", "program": "our DFT code", "energy_above_hull_meV_per_atom": 11, "magnetic_order": "antiferromagnetic"}, "notes_on_the_results": {"notes": ["The remaining notes are on the crystal's structure and ground state.", "The crystal's relaxation began in space group C2/c with 16 atoms in the primitive cell, and didn't keep that symmetry.", "Against the structure on which the magnetic orders were first compared, the lowest one's relaxation strains the crystal by up to 5.7% and shifts atoms by up to 0.75 Å.", "The crystal has moments on Ir, which has no U, and in our tests on such compounds the gap in r²SCAN+U was typically a third of HSE06's."]}, "run_times": {"this_property": ["Our DFT code, r²SCAN+U single point with Bader charges (32 atoms, 96 k-points, spin-polarised): 2.0 min on 16 vCPUs (Intel Xeon)."]}}